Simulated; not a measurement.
{"formula": "CsReBrCl3", "space_group": "Ama2", "property": "relaxed structure and formation energy", "method": {"name": "r²SCAN+rVV10", "program": "our DFT code"}, "notes": ["A learned potential took the relaxation's first steps, and DFT finished it. No distortion of lower symmetry was looked for, except any that an order of spins or orbitals brings, so the crystal may be unstable against one.", "The values with spin–orbit coupling rest on a further run, with no atom moved. All the others leave it out. In our tests on six compounds, our DFT code and VASP differed by 0.01 eV per atom on average in the coupling's effect on the formation energy.", "The hull is built from a list of measured and predicted phases of these elements, in the same method. Most of those were relaxed by a learned potential and then loosely by DFT, which in a few left the potential's cell as it was.", "In our tests the cohesive energies of 22 transition metals missed by 0.4 eV per atom on average, and a compound carries its elements' errors in proportion.", "A label such as Cs1 counts that element's sites, in the structure's order.", "The formation energy is relative to bcc Cs, hcp Re, solid Br₂ and Cl₂ molecules.", "Our list of phases has no other structure of this formula, so none was compared.", "The gap of a halide in r²SCAN+rVV10 is typically 25 to 35% too narrow, by our tests."], "structure": {"cell": {"a": 10.782, "b": 14.171, "c": 14.029}, "sites": [["Cs", "4a", 0, 0, 0], ["Cs", "4b", 0.25, 0.0974, 0.3905], ["Cs", "4b", 0.25, 0.3201, 0.1132], ["Re", "4b", 0.25, 0.1418, 0.7741], ["Re", "8c", 0.1366, 0.283, 0.7266], ["Br", "4b", 0.25, 0.4336, 0.6772], ["Br", "8c", 0.013, 0.1371, 0.7762], ["Cl", "4b", 0.25, 0.0609, 0.6307], ["Cl", "4b", 0.25, 0.1617, 0.9383], ["Cl", "4b", 0.25, 0.468, 0.3353], ["Cl", "8c", 0.0736, 0.1346, 0.1965], ["Cl", "8c", 0.0999, 0.3507, 0.8757], ["Cl", "8c", 0.1008, 0.2475, 0.5676]], "relaxed_in": "r²SCAN+rVV10", "before_relaxation": {"source": "a calculated one from the Materials Project", "space_group": "Ama2", "cell": {"a": 11.097, "b": 14.614, "c": 14.502}, "sites": [["Cs", "4a", 0, 0, 0], ["Cs", "4b", 0.25, 0.0961, 0.3873], ["Cs", "4b", 0.25, 0.3182, 0.1102], ["Re", "4b", 0.25, 0.1419, 0.7718], ["Re", "8c", 0.1381, 0.2813, 0.7261], ["Br", "4b", 0.25, 0.4287, 0.6786], ["Br", "8c", 0.0178, 0.1384, 0.7737], ["Cl", "4b", 0.25, 0.0637, 0.6314], ["Cl", "4b", 0.25, 0.162, 0.9317], ["Cl", "4b", 0.25, 0.4721, 0.3311], ["Cl", "8c", 0.0701, 0.1381, 0.1969], ["Cl", "8c", 0.1027, 0.3471, 0.8709], ["Cl", "8c", 0.104, 0.2471, 0.5715]]}}, "values": {"formation_energy_eV_per_atom": -1.329, "energy_above_hull_meV_per_atom": 57, "cohesive_energy_eV_per_atom": 3.69, "band_gap_eV": 1.32, "gap_is_direct": false, "least_direct_gap_eV": 1.35, "density_g_per_cm3": 4.7, "volume_Å3_per_atom": 29.77, "magnetic_order": "none", "formation_energy_with_spin_orbit_eV_per_atom": -1.318, "band_gap_with_spin_orbit_eV": 1.27, "least_direct_gap_with_spin_orbit_eV": 1.28, "dimensions_of_bonding": 3, "is_polar": true, "nearest_neighbours_Å": {"Re–Cl": 2.32, "Re–Br": 2.55, "Cs–Cl": 3.32}, "neighbours": {"Cs1": "8 Cl at 3.44 to 3.86 Å and 4 Br (2 at 3.69 and 2 at 3.79 Å)", "Cs2": "9 Cl at 3.36 to 3.86 Å and 1 Br at 3.79 Å", "Cs3": "9 Cl at 3.32 to 3.95 Å and 2 Br at 3.69 Å", "Re1": "3 Cl (2 at 2.32 and 1 at 2.61 Å), 2 Re at 2.44 Å and 2 Br at 2.56 Å", "Re2": "3 Cl (1 at 2.32, 1 at 2.33 and 1 at 2.58 Å), 2 Re at 2.44 Å and 2 Br at 2.55 and 2.56 Å", "Br1": "2 Re at 2.55 Å (57° apart) and 3 Cs at 3.79 Å", "Br2": "2 Re at 2.56 Å (57° apart) and 2 Cs at 3.69 Å", "Cl1": "1 Re at 2.32 Å and 2 Cs at 3.41 and 3.42 Å", "Cl2 and Cl4": "1 Re at 2.32 to 2.58 Å and 3 Cs at 3.32 to 3.64 Å", "Cl3 and Cl5": "1 Re at 2.33 to 2.61 Å and 3 Cs at 3.58 to 3.86 Å", "Cl6": "1 Re at 2.32 Å and 3 Cs (1 at 3.64, 1 at 3.86 and 1 at 3.95 Å)"}, "lowest_mixture_of_other_formulas": [{"formula": "Cs2ReCl6", "space_group": "Fm-3m", "share_of_atoms": 0.75, "formation_energy_eV_per_atom": -1.718, "structure_is_from": "the Materials Project"}, {"formula": "ReBr3", "space_group": "R-3m", "share_of_atoms": 0.222, "formation_energy_eV_per_atom": -0.439, "structure_is_by_analogy": true}, {"formula": "Re", "share_of_atoms": 0.028}], "energy_above_that_mixture_meV_per_atom": 57}, "notes_on_the_results": {"notes": ["Through its 2 Br and 3 Cl, each Re shares corners with 2 Re (Re–Br–Re 57°). That count leaves out Cs.", "The relaxed crystal is itself among the listed phases, one from the Materials Project, and the Materials Project or the COD lists a sample in its space group.", "No moments survive from a start with parallel spins.", "The band gap is indirect, from Γ to the zone-boundary point k = (0, 1, 0). The least direct gap lies at Γ. Here k is in the reciprocal axes of the conventional cell."], "on_the_method": {"known_error": "On compounds with a large volume per atom in our tests, it missed measured formation enthalpies by 0.06 eV per atom and volumes by 1.7% on average. Its competing phases and elements may have used any of our builds. Put on one zero, their energies agreed within 0.13 meV per atom in nine of ten, but about one magnetic run in fifty ended in another state."}}, "run_times": {"relaxation_and_ground_state": ["The learned potential PET-MAD, first guess at the structure, which DFT may not use (36 atoms): 16 s on 4 vCPUs (AMD EPYC).", "Our DFT code, r²SCAN+rVV10 single point, 2 runs (36 atoms): 30 s (36 k-points) and 31 s (16 k-points, spin-polarised) on 16 vCPUs (AMD EPYC).", "Our DFT code, r²SCAN+rVV10 single point (36 atoms, 8 k-points): 29 s on 4 vCPUs (AMD EPYC).", "Our DFT code, r²SCAN+rVV10 relaxation (36 atoms, 16 k-points, 6 steps): 38 s on 16 vCPUs (AMD EPYC).", "Our DFT code, r²SCAN+rVV10 single point with band energies, 2 runs (36 atoms, 16 k-points): 38 s (bands at 23 k-points) and 70 s (bands at 39 k-points) on 16 vCPUs (AMD EPYC).", "Our DFT code, r²SCAN+rVV10+SOC single point with band energies (36 atoms, 8 k-points, bands at 12 k-points): 79 s on 16 vCPUs (AMD EPYC).", "Together these used 79 vCPU-minutes."]}}